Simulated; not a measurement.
{"material": "amorphous SiO₂/largely crystalline HfO₂ with an oxide layer of 50% Al and 50% Ra", "family": "dipole layers between amorphous silica and largely crystalline hafnia", "design": {"dopant": "Ra", "codopant": "Al", "share": 50}, "added_cations_1e14_per_cm2": {"Al": 3.63, "Ra": 3.63}, "method": "Learned potentials made this structure. NEP89 quenched the two films, and PET-MAD relaxed them, and then, with every mass set to 25 u, melted the middle of the stack at 5000 K, held it at 3200 K for 4.5 ps, cooled it to 1400 K in 9 ps and then to 100 K, and relaxed it. r²SCAN at 500 eV (PAW, Γ point, dipole correction) then relaxed it for up to 12 steps, towards 0.12 eV/Å. Atoms tagged 0 stayed where the potentials put them, and those tagged 2 moved as one body. The undoped stacks' and crystalline oxides' values were calculated beforehand in the DFT code, with the same PAW files. A threshold shift is the vacuum step of a blank, which is the same stack with a layer of HfO₂, less this stack's.", "check_against_measurements": "This method missed its check: for six elements, differences between mean shifts were 0.32 V off, where 0.25 was allowed and predicting no change gives 0.44. That supports a large change's direction, and not its size. The other quantities are unchecked. Measured with Al alone, in other stacks: +40 mV for each 10¹⁴/cm² (Suarez-Segovia et al., IEEE Electron Device Letters), and +0.12 V for 0.56 nm of its oxide (Zheng et al., IEEE Transactions on Electron Devices, 2022). No measured shift was compared for Ra.", "limits": "There is no silicon channel, gate metal or fixed charge, and the layer was put at the interface by hand. The potentials have no explicit long-range electrostatics. PET-MAD's energies favour large dipoles more than r²SCAN's do, so it probably exaggerates differences between layers. The slab's free faces can set its gap. The melt's height is fixed by an assumed volume for each oxide, which the added thickness mostly repeats.", "note": "This is one small glass. Its step scatters from glass to glass by 0.6 to 1.2 V, depending on the layer, so only the mean of many is a prediction. A state's shares are as the DFT code divides it among the atoms, and another division would give other shares.", "zero_of_the_shifts": "The blank only adds HfO₂ to HfO₂, which should shift nothing, yet its vacuum step lies 0.26 ± 0.05 V from that of the stack with no layer, for an unknown cause. So the zero of these shifts is unsure by about that much, and those from the blank were mostly more negative than the measured ones.", "threshold_shift_of_all_cells_V": {"mean": -0.494, "standard_error": 0.077, "cells": 127, "mean_from_the_stack_with_no_layer": -0.227}, "r2SCAN": {"vacuum_step_hafnia_less_silica_eV": -1.142, "slab_gap_eV": 4.146, "highest_filled_state_shares": {"O": 0.95, "Si": 0.01, "Hf": 0.02, "Al": 0.0, "Ra": 0.02}, "lowest_empty_state_shares": {"O": 0.37, "Si": 0.0, "Hf": 0.63, "Al": 0.0, "Ra": 0.0}, "threshold_shift_V": -0.635, "largest_force_left_eV_per_angstrom": 0.11, "dopants": {"Al": {"effective_coordination_number": 3.82, "oxygen_bond_angstrom": 1.771, "share_of_its_oxygens_on_Si": 0.86, "share_of_its_oxygens_on_Hf": 0.29}, "Ra": {"effective_coordination_number": 6.24, "oxygen_bond_angstrom": 2.825, "share_of_its_oxygens_on_Si": 0.38, "share_of_its_oxygens_on_Hf": 0.71}}, "Si_O_Si_bridges": 40, "oxygens_on_one_Si": 17, "O_O_bonds": 0}, "structure_from_the_learned_potentials": {"cell_angstrom": [10.5, 10.5, 30.0], "elements": "O O Si O Si Si Si O O O O Si O O O O O O O Si O Si O Si O Si Si O O Si O Si O O O O O Si O O Si O Si Si O O Si O O O O Si Si O O O Si O Si O O O O O O O O Si O Si Si O O O O O Hf O O Hf Hf Hf O O Hf O O O O O Hf O O Hf Hf Hf Hf O O O O O Hf O Hf O O O Hf O O O O O O O Hf Hf Hf Hf Hf O Hf Hf O O O O O O Hf O O Hf O O O Hf O O Hf O O O Al O O O Al O Al Al O O Ra O O Ra O Ra O Ra", "tags": "101011100100100101101010100100100100001110111010000001001110011101100010112121111111211222211212121111211221211222221111112121111111211112211111111111111111111111", "positions_angstrom": [[3.437, 1.264, 10.168], [4.858, 1.587, 7.83], [4.924, 6.502, 9.973], [4.294, 5.002, 6.908], [7.358, 1.858, 13.449], [2.932, 1.789, 11.642], [2.981, 9.428, 12.665], [9.667, 4.363, 6.313], [8.791, 8.791, 8.456], [1.299, 1.991, 11.707], [9.619, 6.216, 7.976], [8.195, 3.984, 6.933], [3.298, 6.322, 10.576], [8.882, 0.385, 5.361], [7.023, 5.058, 6.577], [9.808, 3.121, 10.562], [2.601, 3.229, 6.097], [4.126, 1.13, 16.421], [7.277, 2.14, 10.274], [2.325, 1.642, 6.198], [2.834, 5.404, 16.031], [7.65, 1.052, 6.207], [3.193, 5.469, 13.359], [9.894, 7.629, 8.712], [7.312, 9.453, 15.736], [5.708, 5.776, 7.165], [1.197, 8.036, 6.437], [10.352, 3.827, 13.038], [0.794, 8.129, 8.034], [0.125, 5.529, 6.882], [5.753, 7.632, 10.826], [8.999, 10.402, 8.462], [2.305, 1.253, 7.801], [2.287, 8.875, 11.252], [0.942, 1.291, 5.455], [7.701, 0.554, 7.759], [5.988, 5.991, 8.753], [3.509, 1.893, 8.707], [6.514, 10.054, 11.106], [6.727, 5.813, 13.057], [3.517, 4.713, 14.714], [0.524, 9.231, 5.584], [5.948, 8.749, 11.996], [7.572, 8.161, 14.771], [8.489, 2.062, 14.606], [8.339, 3.732, 8.53], [0.519, 3.443, 11.612], [3.242, 3.494, 8.717], [4.696, 9.592, 7.273], [5.389, 7.23, 6.503], [7.774, 2.646, 6.154], [4.857, 0.524, 6.572], [4.173, 8.086, 7.181], [7.746, 4.708, 10.851], [3.883, 7.493, 8.675], [3.593, 0.827, 5.588], [8.312, 3.421, 10.078], [1.936, 9.116, 13.844], [6.556, 4.704, 11.941], [1.544, 5.079, 7.542], [6.196, 0.616, 5.674], [8.231, 0.972, 12.384], [3.177, 0.561, 12.664], [0.16, 7.479, 10.185], [0.556, 6.672, 5.816], [8.971, 0.216, 10.051], [1.546, 4.57, 11.169], [10.387, 0.167, 5.941], [2.803, 8.039, 6.32], [2.924, 4.26, 7.312], [7.638, 0.696, 10.896], [10.269, 0.291, 7.552], [5.02, 2.917, 21.335], [8.512, 1.076, 21.815], [6.085, 4.67, 22.815], [2.106, 9.767, 18.084], [1.81, 6.416, 23.792], [5.008, 6.445, 21.404], [3.156, 3.116, 14.791], [1.371, 6.357, 20.18], [6.612, 6.15, 18.165], [3.469, 5.096, 17.969], [4.751, 6.886, 17.716], [8.463, 8.1, 21.78], [9.496, 1.168, 23.57], [7.646, 2.871, 20.244], [0.504, 1.342, 20.323], [6.084, 1.17, 22.822], [8.282, 2.917, 23.916], [3.14, 8.168, 23.753], [6.973, 6.422, 22.197], [4.522, 8.904, 12.728], [2.141, 6.678, 18.333], [1.811, 9.914, 23.795], [4.096, 8.195, 21.959], [6.974, 2.919, 22.197], [1.778, 2.932, 19.96], [8.28, 6.412, 23.912], [8.059, 1.053, 17.851], [9.651, 2.897, 18.671], [5.359, 4.571, 18.356], [0.617, 8.222, 20.575], [9.497, 4.668, 23.557], [3.039, 1.176, 20.079], [8.422, 2.982, 16.878], [3.136, 1.166, 23.743], [0.059, 2.91, 22.853], [6.037, 1.13, 13.953], [6.974, 9.92, 22.2], [8.501, 4.729, 21.812], [2.528, 6.461, 21.932], [8.279, 9.914, 23.923], [0.058, 6.415, 22.856], [0.058, 9.914, 22.865], [6.083, 8.17, 22.824], [0.771, 4.663, 24.63], [4.079, 4.69, 21.918], [4.033, 1.147, 21.941], [7.19, 9.714, 17.664], [8.979, 4.554, 19.783], [5.009, 2.276, 15.2], [2.474, 3.265, 18.1], [9.496, 8.168, 23.565], [9.121, 8.235, 19.842], [3.138, 4.67, 23.742], [3.243, 8.366, 20.08], [8.095, 4.784, 17.847], [2.53, 9.95, 21.937], [5.181, 5.067, 11.079], [7.325, 6.182, 20.061], [3.646, 8.493, 18.211], [5.047, 9.942, 21.39], [0.77, 1.168, 24.639], [9.003, 1.176, 19.762], [9.997, 9.912, 19.114], [5.3, 9.591, 18.127], [9.923, 6.408, 19.273], [1.809, 2.915, 23.79], [0.769, 8.162, 24.637], [7.596, 9.926, 20.046], [1.504, 10.03, 20.001], [3.045, 4.808, 20.053], [10.267, 3.321, 15.975], [2.579, 2.963, 21.915], [6.722, 5.376, 14.718], [0.477, 4.477, 20.416], [6.813, 3.274, 12.791], [7.03, 8.515, 13.216], [2.058, 7.555, 10.134], [6.484, 2.711, 16.464], [3.243, 4.818, 11.702], [9.456, 3.537, 14.421], [3.712, 3.12, 11.99], [9.157, 7.867, 14.607], [1.623, 1.25, 16.046], [5.163, 4.551, 15.036], [6.84, 6.901, 15.598], [10.177, 9.158, 12.533], [8.237, 4.584, 15.15], [0.13, 6.292, 16.171], [7.935, 7.92, 18.115], [5.24, 1.911, 18.684]]}, "structure_after_r2SCAN": {"cell_angstrom": [10.5, 10.5, 30.0], "elements": "O O Si O Si Si Si O O O O Si O O O O O O O Si O Si O Si O Si Si O O Si O Si O O O O O Si O O Si O Si Si O O Si O O O O Si Si O O O Si O Si O O O O O O O O Si O Si Si O O O O O Hf O O Hf Hf Hf O O Hf O O O O O Hf O O Hf Hf Hf Hf O O O O O Hf O Hf O O O Hf O O O O O O O Hf Hf Hf Hf Hf O Hf Hf O O O O O O Hf O O Hf O O O Hf O O Hf O O O Al O O O Al O Al Al O O Ra O O Ra O Ra O Ra", "tags": "101011100100100101101010100100100100001110111010000001001110011101100010112121111111211222211212121111211221211222221111112121111111211112211111111111111111111111", "positions_angstrom": [[3.429, 1.297, 10.176], [4.858, 1.587, 7.83], [4.834, 6.56, 9.913], [4.294, 5.002, 6.908], [7.167, 1.98, 13.394], [2.867, 1.859, 11.619], [2.841, 9.54, 12.656], [9.667, 4.363, 6.313], [8.791, 8.791, 8.456], [1.232, 2.029, 11.647], [9.619, 6.216, 7.976], [8.195, 3.984, 6.933], [3.172, 6.37, 10.511], [8.882, 0.385, 5.361], [7.023, 5.058, 6.577], [9.678, 3.075, 10.587], [2.601, 3.229, 6.097], [3.92, 1.451, 16.231], [7.154, 2.178, 10.216], [2.325, 1.642, 6.198], [2.588, 5.762, 15.881], [7.65, 1.052, 6.207], [2.962, 5.704, 13.192], [9.894, 7.629, 8.712], [6.898, 9.756, 15.639], [5.708, 5.776, 7.165], [1.197, 8.036, 6.437], [10.254, 3.827, 13.017], [0.794, 8.129, 8.034], [0.125, 5.529, 6.882], [5.632, 7.707, 10.779], [8.999, 10.402, 8.462], [2.305, 1.253, 7.801], [2.148, 8.98, 11.242], [0.942, 1.291, 5.455], [7.701, 0.554, 7.759], [5.988, 5.991, 8.753], [3.509, 1.893, 8.707], [6.353, 10.134, 11.024], [6.621, 5.981, 12.916], [3.273, 5.03, 14.596], [0.524, 9.231, 5.584], [5.781, 8.845, 11.933], [7.311, 8.458, 14.748], [8.263, 2.278, 14.553], [8.339, 3.732, 8.53], [0.408, 3.456, 11.585], [3.242, 3.494, 8.717], [4.696, 9.592, 7.273], [5.389, 7.23, 6.503], [7.774, 2.646, 6.154], [4.857, 0.524, 6.572], [4.173, 8.086, 7.181], [7.664, 4.754, 10.805], [3.883, 7.493, 8.675], [3.593, 0.827, 5.588], [8.211, 3.437, 10.072], [1.784, 9.294, 13.825], [6.441, 4.813, 11.861], [1.544, 5.079, 7.542], [6.196, 0.616, 5.674], [8.052, 1.05, 12.364], [3.128, 0.661, 12.655], [0.086, 7.486, 10.198], [0.556, 6.672, 5.816], [8.874, 0.224, 10.057], [1.39, 4.603, 11.088], [10.387, 0.167, 5.941], [2.803, 8.039, 6.32], [2.924, 4.26, 7.312], [7.513, 0.742, 10.859], [10.269, 0.291, 7.552], [4.622, 3.433, 21.22], [8.118, 1.599, 21.703], [5.686, 5.188, 22.691], [1.737, 10.264, 17.957], [1.411, 6.934, 23.667], [4.613, 6.967, 21.288], [2.912, 3.44, 14.67], [1.002, 6.846, 20.036], [6.266, 6.614, 17.994], [3.138, 5.575, 17.834], [4.397, 7.378, 17.616], [8.075, 8.584, 21.666], [9.096, 1.685, 23.445], [7.236, 3.371, 20.137], [0.126, 1.836, 20.193], [5.684, 1.687, 22.698], [7.882, 3.435, 23.792], [2.74, 8.686, 23.629], [6.574, 6.94, 22.072], [4.362, 8.956, 12.682], [1.766, 7.142, 18.19], [1.411, 10.431, 23.671], [3.696, 8.717, 21.836], [6.574, 3.436, 22.073], [1.424, 3.417, 19.83], [7.88, 6.93, 23.788], [7.687, 1.487, 17.766], [9.244, 3.375, 18.608], [5.021, 5.043, 18.184], [0.246, 8.711, 20.457], [9.098, 5.186, 23.432], [2.654, 1.672, 19.975], [8.108, 3.388, 16.792], [2.736, 1.684, 23.618], [-0.341, 3.428, 22.729], [5.823, 1.294, 13.879], [6.574, 10.438, 22.076], [8.112, 5.239, 21.694], [2.131, 6.978, 21.811], [7.879, 10.432, 23.798], [-0.342, 6.933, 22.732], [-0.342, 10.431, 22.74], [5.683, 8.687, 22.699], [0.371, 5.181, 24.505], [3.683, 5.209, 21.798], [3.638, 1.667, 21.825], [6.795, 10.172, 17.536], [8.588, 5.047, 19.669], [4.781, 2.581, 15.006], [2.174, 3.738, 18.012], [9.096, 8.686, 23.441], [8.748, 8.725, 19.735], [2.738, 5.187, 23.617], [2.871, 8.88, 19.944], [7.771, 5.257, 17.7], [2.135, 10.451, 21.821], [5.066, 5.137, 10.996], [6.931, 6.652, 19.93], [3.285, 8.988, 18.077], [4.652, 10.463, 21.273], [0.371, 1.686, 24.514], [8.623, 1.656, 19.66], [9.619, 10.396, 19.017], [4.934, 10.073, 18.076], [9.551, 6.898, 19.163], [1.41, 3.433, 23.665], [0.37, 8.68, 24.512], [7.224, 10.41, 19.977], [1.134, 10.522, 19.861], [2.675, 5.328, 19.94], [9.982, 3.594, 15.949], [2.181, 3.48, 21.802], [6.506, 5.646, 14.6], [0.102, 4.964, 20.271], [6.629, 3.398, 12.716], [6.875, 8.672, 13.146], [1.926, 7.6, 10.225], [6.193, 3.119, 16.296], [3.08, 4.899, 11.625], [9.246, 3.742, 14.362], [3.597, 3.225, 11.962], [8.903, 8.243, 14.705], [1.397, 1.526, 15.744], [4.919, 4.891, 14.858], [6.58, 7.162, 15.521], [9.989, 9.194, 12.489], [8.032, 4.858, 15.005], [-0.253, 6.563, 16.224], [7.552, 8.41, 18.032], [4.865, 2.392, 18.566]]}, "run_times": ["melt and quench of 2 cells with the learned potential PET-MAD, 64 runs (162 atoms): 1,942 to 4,843 s each on 4 vCPUs (AMD EPYC, Intel Xeon).", "r²SCAN relaxation, 128 runs (162 atoms): 213 to 3,487 s each on 16 vCPUs (AMD EPYC, Intel Xeon).", "HSE06 single point, 4 runs (162 atoms): 489 to 642 s each on 16 vCPUs (AMD EPYC)."]}